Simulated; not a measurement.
{"material": "amorphous SiO₂/largely crystalline HfO₂ with an oxide layer of 75% Mo and 25% Pb", "family": "dipole layers between amorphous silica and largely crystalline hafnia", "design": {"dopant": "Mo", "codopant": "Pb", "share": 25}, "added_cations_1e14_per_cm2": {"Mo": 5.44, "Pb": 1.81}, "method": "Learned potentials made this structure. NEP89 quenched the two films, and PET-MAD relaxed them, and then, with every mass set to 25 u, melted the middle of the stack at 5000 K, held it at 3200 K for 4.5 ps, cooled it to 1400 K in 9 ps and then to 100 K, and relaxed it. r²SCAN in our DFT code at 500 eV (PAW, Γ point, dipole correction) then relaxed it for up to 12 steps, towards 0.12 eV/Å. Atoms tagged 0 stayed where the potentials put them, and those tagged 2 moved as one body. The undoped stacks' and crystalline oxides' values were calculated beforehand in our DFT code, with the same PAW files. A threshold shift is the vacuum step of a blank, which is the same stack with a layer of HfO₂, less this stack's. Each film's order is measured by the strongest Bragg peak of its outermost 12 cations, which is 1 in a perfect crystal. With only that many atoms, even a glass has a sizeable peak by chance. They are mostly atoms that are held during the melt, so either film can be less ordered nearer the layer. A cell counts only if a chain of bonds to oxygen joins the silica to the hafnia. By our own rule, a bond is within 1.25 times the sum of two covalent radii, or 3.1 Å for Ag, Cd, Hg, Tl, Pb, Bi and Po. This test wasn't applied to the blank's cells, or to those of the check against measurements.", "check_against_measurements": {"summary": "This method missed its check against measured shifts twice. At first, against the stack with no layer, only three of La, Al, Y, Mg and Sc had the right sign, where four were asked. The blank was brought in after that, and Ti, Ta, Sr and three lanthanides were tried, the last with Y standing in for them in the melt. Differences between layers were then 0.32 V off (root mean square), where 0.25 was allowed and predicting no change gives 0.44. Against the blank, ten of the 11 shifts were too negative, and two of the three measured as positive weren't reproduced. The most negative shift was about twice the largest reported for it, and for the four new elements with negative measured shifts, differences were no better than predicting none. So the check supports a large change's direction, and not its size. Most measured doses are unknown, and two values are inferred from abstracts. The other elements, and the gap, thickness and energy, are unchecked.", "properties": {"threshold shift": {"bar": "missed, with differences between layers 0.32 V off, where 0.25 was allowed and predicting no change gives 0.44, and two of three measured positive shifts not reproduced", "least_change_taken_as_resolved": "0.75 V"}}}, "limits": "There is no silicon channel, gate metal or fixed charge, and the layer was put at the interface by hand. The potentials have no explicit long-range electrostatics. PET-MAD's energies favour large dipoles more than r²SCAN's do, so it probably exaggerates differences between layers. The slab's free faces can set its gap. The melt's height is fixed by an assumed volume for each oxide, which the added thickness mostly repeats.", "zero_of_the_shifts": "The blank only adds HfO₂ to HfO₂, which should shift nothing, yet its vacuum step lies 0.26 ± 0.05 V from that of the stack with no layer, for an unknown cause. So the zero of these shifts is unsure by about that much, and those from the blank were mostly more negative than the measured ones.", "cells": 114, "threshold_shift_V": {"mean": -0.448, "standard_error": 0.076}, "added_thickness_angstrom": {"mean": 4.132, "standard_error": 0.032}, "slab_gap_r2SCAN_plus_HSE06_opening_eV": {"mean": 3.2, "standard_error": 0.063}, "energy_per_cation_from_crystalline_oxide_eV": {"mean": -0.399, "standard_error": 0.035}, "single_cells_shifts_V": [-0.75, -0.23, -0.82, -0.62, -0.19, 0.71, -1.27, -0.4, -0.75, -0.46, 0.06, -0.23, 0.04, -0.44, -1.74, -0.54, -0.75, 0.51, -2.17, -0.77, 0.12, 0.25, 0.3, 0.22, 0.35, -3.24, 0.52, -0.64, 0.61, -1.07, -1.28, 1.8, 0.56, -0.38, -0.19, -1.58, -1.16, -0.05, 1.75, -1.42, -0.54, -0.58, -1.55, 0.35, 0.27, -0.49, 0.02, 0.1, -0.28, -0.03, -0.19, -0.74, -0.32, -0.47, 0.52, -1.26, -1.08, 1.16, -0.66, 0.41, -0.64, 0.06, 0.53, -0.84, -0.29, -0.44, 0.07, 0.74, -0.34, -1.76, -1.79, -1.51, -1.49, -0.87, -0.26, -0.61, -0.1, -0.47, -0.72, -0.34, -1.57, 0.74, -0.91, -0.5, 0.92, -1.11, -0.2, 0.16, -0.14, -1.98, -1.52, -1.12, -1.47, 0.32, 0.45, -0.37, -0.15, -1.17, -2.28, -0.82, -0.45, -1.07, 0.03, -0.89, -1.17, -0.96, -0.15, -0.3, -0.48, 0.59, -0.88, -0.23, 0.22, -0.88], "report": "Means over 114 cells, each ± its standard error. Learned potentials melted, quenched and relaxed them, and r²SCAN relaxed their middles further.\nLeft out: 10 because no chain of bonds joined the silica to the hafnia; 4 because the gap was under 0.2 eV.\nThreshold shift from the blank: −0.45 ± 0.08 V. Single cells scatter by 0.81 V, with quartiles of −0.89, −0.44 and +0.06 V.\nThat is a dipole of −0.16 ± 0.03 D for each added cation, counted positive where the hafnia's side is positive.\nFrom the stack with no layer, the shift would be −0.19 ± 0.08 V. The check against measurements didn't settle which zero is better.\nFormal ionic charges on the same atoms, with no electronic screening, would give +0.03 ± 0.40 V from the blank.\nIn 3 of the cells, HSE06 at fixed atoms moves the shift by −0.04 ± 0.01 V. That isn't included.\nNo measured shift was compared for Mo.\nNo measured shift was compared for Pb.\nMo: effective coordination number 4.1, with Mo–O bonds of 1.80 Å. Of its oxygens, 15% also bind Si and 47% Hf. Its depths have a standard deviation of 1.9 Å.\nPb: effective coordination number 3.7, with Pb–O bonds of 2.38 Å. Of its oxygens, 25% also bind Si and 38% Hf. Its depths have a standard deviation of 1.9 Å.\nAgainst the stack with no layer, Si–O–Si bridges change by +1.3 ± 0.2 a cell, and oxygens on just one Si by −2.6 ± 0.3. Against the blank, whose HfO₂ itself opens about two bridges, they change by +3.4 ± 0.2 and −6.7 ± 0.3.\nIn 31 of the 114 cells in the mean, cutting 3 bonds or fewer would part the two films. The other 83 have a mean shift of −0.41 ± 0.08 V.\nThe outermost cations' strongest Bragg peak has a median of 1.00 in the hafnia and 0.58 in the silica.\nThickness added to the stack with no layer: +4.13 ± 0.03 Å. The melt was held 3.91 Å taller, by an assumed 53.9 Å³ for each added cation with its oxygen, so this thickness mostly repeats an input.\nGap of the whole slab: 3.20 ± 0.06 eV, against 5.10 in the blank. It is r²SCAN's mean of 2.22 eV, plus the 0.98 eV that HSE06 adds in 3 of the cells.\nIn r²SCAN the highest filled state lies 92% on O, with 47% in the two unmelted outer layers. In r²SCAN the lowest empty state lies 58% on Mo, 38% on O, with 1% in the two unmelted outer layers. A state's shares are as our DFT code divides it among the atoms, and another division would give other shares.\nEnergy to take in a cation from MoO₃ (space group 52, relaxed in r²SCAN in VASP) and PbO (space group 129, relaxed in r²SCAN in VASP): −0.40 ± 0.03 eV. It includes what the fast quench leaves in the glass.\nr²SCAN's root mean square force on the melted atoms was 0.19 eV/Å before it relaxed them. The largest force left in a cell has a median of 0.11 eV/Å, and is at most 1.63.", "run_times": ["melt and quench of 2 cells with the learned potential PET-MAD, 64 runs (172 atoms): 2,298 to 9,386 s each on 4 vCPUs (AMD EPYC, Intel Xeon).", "r²SCAN relaxation in our DFT code, 128 runs (172 atoms): 112 to 1,208 s each on 16 vCPUs (AMD EPYC, Intel Xeon).", "HSE06 single point in our DFT code, 3 runs (172 atoms): 526 to 946 s each on 16 vCPUs (AMD EPYC, Intel Xeon)."]}